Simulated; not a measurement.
{"formula": "NiPt2Sn8", "space_group": "P-1", "property": "plasma frequency and Fermi velocity", "method": {"name": "r²SCAN", "program": "The DFT code and BoltzTraP2 26.3.1", "known_error": "In our tests on 28 metals, its plasma frequencies missed the measured ones by 13% in the median and were mostly too high, most of all in the magnets Fe and FeSn, at 1.7 and 2.6 times the measured."}, "notes": ["BoltzTraP2 interpolated the bands from 3222 irreducible k-points. The sums over the Fermi surface are at 300 K, without spin–orbit coupling. The plasma frequency is Drude's, unscreened. All electrons are taken to have one mean free path λ, which isn't calculated. Correlations that make electrons heavier are left out.", "The remaining notes are on the crystal's structure and ground state.", "r²SCAN puts grey tin, the reference for Sn, about 0.1 eV per atom too far below white tin, the metal (against the real difference in Mehl et al., arXiv:2010.07168). So a metal's formation energy can be about 0.1 eV too high for each Sn atom, as our fit to measured intermetallics also finds, with a wide scatter. That changes its energy above the hull only where elemental Sn is a competing phase."], "caution": "The crystal's structure or ground state is in some doubt; see the notes after the results.", "structure": {"cell": {"a": 5.598, "b": 6.817, "c": 7.036, "alpha": 105.95, "beta": 91.57, "gamma": 98.07}, "sites": [["Ni", "1a", 0, 0, 0], ["Pt", "2i", 0.3314, 0.4331, 0.6273], ["Sn", "2i", 0.1732, 0.6791, 0.4054], ["Sn", "2i", 0.1802, 0.6691, 0.9602], ["Sn", "2i", 0.2776, 0.0838, 0.7423], ["Sn", "2i", 0.3391, 0.1889, 0.2527]], "relaxed_in": "r²SCAN", "starting_structure": "a calculated one from the Alexandria database"}, "values": {"plasma_frequency_eV": 4.3, "rms_fermi_velocity_1e5_m_per_s": 6.79, "resistivity_times_mean_free_path_1e-16_ohm_m2": 19.4, "lowest_plasma_frequency_eV": 3.44, "highest_plasma_frequency_eV": 5.21, "resistivity_times_mean_free_path_along_best_axis_1e-16_ohm_m2": 13.8, "resistivity_times_mean_free_path_along_worst_axis_1e-16_ohm_m2": 28.0}, "ground_state": {"method": "r²SCAN", "program": "dft", "energy_above_hull_meV_per_atom": 109, "magnetic_order": "none"}, "notes_on_the_results": {"notes": ["The plasma frequency is 5.21 eV at 14° from the normal to the bc plane, 4.07 at 25° from the normal to the ac plane and 3.44 at 18° from c, with a root mean square of 4.30. On their own k-mesh, these sums have 0.36 states per eV and atom at the Fermi level.", "The resistivity times λ is 13.8 × 10⁻¹⁶ Ω m² at 15° from the normal to the bc plane, 21.5 at 24° from the normal to the ac plane and 28.0 at 15° from c, with a harmonic mean of 19.4.", "The remaining notes are on the crystal's structure and ground state.", "Started from a learned potential's guess instead, DFT relaxes the crystal into another form, with space group P-1 and 23.31 Å³ per atom, which is 4 meV per atom lower."]}, "run_times": {"this_property": ["r²SCAN single point with band energies, 9 runs (11 atoms, 200 k-points): from 22 s (bands at 320 k-points) to 93 s (bands at 1,145 k-points) on 16 vCPUs, summing to 6.0 min.", "BoltzTraP2, band interpolation and Boltzmann transport, 3 runs (11 atoms): from 5 s (6 bands, 158 irreducible k-points) to 13 s (7 bands, 1,145 irreducible k-points) on 4 vCPUs (AMD EPYC), summing to 25 s.", "BoltzTraP2, band interpolation and Boltzmann transport (11 atoms, 7 bands, 3,222 irreducible k-points): 38 s on 32 vCPUs (AMD EPYC).", "Together these used 2.0 vCPU-hours."]}}